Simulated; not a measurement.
{"formula": "C4H10N12O8", "space_group": "C2/c", "property": "refractive index and optical absorption", "method": {"name": "r²SCAN+rVV10 by independent particles, moved to HSE06's gap, without excitons, local fields, phonons or spin–orbit coupling", "program": "dft", "known_error": "In our tests on three crystals of molecules or rare-gas atoms the refractive index was 6 to 9% too high, partly because their relaxed cells are denser than the measured ones."}, "notes": ["Local fields, which are strong in a molecule or a molecular ion, would lower the index most along its bonds, and can halve the birefringence, though they hardly changed a carbonate's.", "The onsets rest on HSE06's gap, which is too narrow in such crystals, and leave out excitons, which lower a real edge and so take back much of that error, or reverse it. In our two tests, that gap lay 0.3 and 0.4 eV above the measured edge of absorption.", "The remaining notes are on the crystal's structure and ground state.", "In a crystal of molecules, the gap in r²SCAN+rVV10 was typically 35 to 45% narrower than by G₀W₀ in our tests."], "values": {"refractive_index_at_long_wavelengths": 1.71, "electronic_permittivity": 2.94, "refractive_index_at_589_nm": 1.76, "refractive_index_at_589_nm_by_polarisation": {"at 19° from c": 1.68, "along b": 1.75, "at 17° from a": 1.84}, "birefringence_at_long_wavelengths": 0.148, "birefringence_at_589_nm": 0.16, "abbe_number": 23, "onset_of_direct_absorption_at_1_per_μm_eV": 4.56, "onset_above_band_gap_eV": 0.27, "onset_of_direct_absorption_at_10_per_μm_eV": 4.57, "direct_absorption_at_589_nm_per_μm": 0, "efficiency_of_an_ideal_solar_cell_0.5_μm_thick_by_direct_absorption_percent": 0.0}, "structure": {"cell": {"a": 26.484, "b": 4.566, "c": 10.844, "beta": 92.21}, "sites": [["C", "8f", 0.003, 0.1865, 0.3189], ["C", "8f", 0.1086, 0.3358, 0.1012], ["H", "8f", 0.0136, 0.0111, 0.6434], ["H", "8f", 0.0422, 0.2017, 0.3526], ["H", "8f", 0.1877, 0.4476, 0.1435], ["H", "8f", 0.2277, 0.0239, 0.8821], ["H", "8f", 0.2489, 0.1668, 0.2728], ["O", "8f", 0.02, 0.4444, 0.1258], ["O", "8f", 0.1341, 0.2024, 0.4007], ["O", "8f", 0.1845, 0.0986, 0.0006], ["O", "8f", 0.2472, 0.48, 0.1822], ["N", "8f", 0.0695, 0.4696, 0.1564], ["N", "8f", 0.0858, 0.3201, 0.7352], ["N", "8f", 0.0999, 0.1206, 0.0206], ["N", "8f", 0.1338, 0.3185, 0.733], ["N", "8f", 0.1412, 0.0036, 0.9725], ["N", "8f", 0.1487, 0.4752, 0.153]], "relaxed_in": "r²SCAN+rVV10", "starting_structure": "a measured one from the Crystallography Open Database"}, "ground_state": {"method": "r²SCAN+rVV10", "program": "dft", "energy_above_hull_meV_per_atom": 565, "magnetic_order": "none"}, "notes_on_the_results": {"notes": ["Every transition is moved up by 0.95 eV, which makes the least direct gap 4.56 eV, as in HSE06. The band gap in HSE06 is 4.30 eV, and without phonons nothing is absorbed between the two.", "The transition across r²SCAN+rVV10's least direct gap, at Γ, is weak: its Kane energy 2|p|²/m is 0.88 eV, as a mean over polarisations. That is summed over the 2 transitions within about 0.03 eV of the lowest. The first transition at that point whose mean Kane energy is 1 eV or more lies 0.60 eV higher. But absorption is strong just above that gap, so the transition across the least direct gap doesn't describe the edge.", "The polarisations' onsets lie close together: their spread, from where one reaches 1 per μm to where all do, is 0.06 eV.", "Up to 12 eV, the mean ε₂, smoothed by 0.1 eV, has 5 peaks, of which the lowest in energy and the most prominent are 6.0 at 4.8 eV, 2.4 at 5.9 eV, 1.6 at 7.7 eV and 1.5 at 8.8 eV.", "The remaining notes are on the crystal's structure and ground state.", "Its volume ends 6% smaller and its cell's b ends 6% shorter than in the measured structure from which it began. The calculation leaves out thermal and zero-point expansion."]}, "run_times": {"this_property": ["HSE06 single point with band energies (68 atoms, 10 k-points, bands at 4 k-points): 36 s on 32 vCPUs (Intel Xeon).", "r²SCAN+rVV10 single point with independent-particle optics (68 atoms, 36 k-points, 295 bands, k·p interpolation between the k-points): 2.6 min on 16 vCPUs (Intel Xeon).", "r²SCAN+rVV10 single point with independent-particle optics (68 atoms, 36 k-points, 1 k-point for the optics, 102 empty bands): 58 s on 16 vCPUs (Intel Xeon).", "Together these used 76 vCPU-minutes."]}}